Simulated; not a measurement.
{"formula": "Ba6SnNb4O18", "space_group": "R-3m", "property": "point defect", "of": {"defect": "La on Ba's site", "site": ["Ba", "6c", 0, 0, 0.086]}, "method": {"name": "HSE06 supercell at one k-point, with the atoms held where r²SCAN left them after a search in PBEsol, and corrected for its size", "program": "VASP 6.6.1, with our DFT code for the band gap and the permittivities, and pydefect 0.10.1 for the correction"}, "notes": ["Charges from +1 to −1 were calculated, in a supercell of 87 atoms whose images lie 10.1 Å apart. There, at one mean-value k-point, away from Γ, VASP relaxed twelve defect structures with PBEsol, and then, with r²SCAN, the best at each charge that the defect held. A relaxation stops, often at its first step in the second functional, once it is predicted to gain under 4 meV more in the first or 8 meV in the second, and that gain is counted. One that runs out of steps may have up to 50 meV left. The size correction (after Kumagai and Oba) uses a static permittivity of 20 to 37 by axis. Of three sites it is on the one that is lowest at a charge of +1, by 0.24 and 0.41 eV in PBEsol. Its other charges were started only there, and on another site its levels may differ.", "Only the nearest neighbours are listed, so longer bonds may be left out.", "In such a compound of Nb, HSE06's gap may be too wide as well as too narrow, and the levels' depths err with it.", "The remaining notes are on the crystal's structure and ground state.", "In a wide-gap oxide of Ti, V, Nb, Ta, Mo or W, the gap in r²SCAN is typically 0 to 15% below the measured edge of absorption, by our tests."], "caution": "Some of these results are doubtful; see the notes after them.", "values": {"host_band_gap_eV": 4.76, "stable_charges": [1, 0], "further_charges_may_be_stable": true, "transition_levels": [{"charges": "+1/0", "above_valence_band_eV": 4.06, "below_conduction_band_eV": 0.71}]}, "structure": {"cell": {"a": 5.816, "c": 42.607}, "sites": [["Ba", "6c", 0, 0, 0.086], ["Ba", "6c", 0, 0, 0.1864], ["Ba", "6c", 0, 0, 0.3614], ["Sn", "3a", 0, 0, 0], ["Nb", "6c", 0, 0, 0.2762], ["Nb", "6c", 0, 0, 0.4492], ["O", "18h", 0.1635, 0.8365, 0.6944], ["O", "18h", 0.1636, 0.8364, 0.2521], ["O", "18h", 0.1634, 0.8366, 0.5313]], "relaxed_in": "r²SCAN", "starting_structure": "a calculated one from the Materials Cloud three-dimensional crystals database, as copied in the data set Massive Atomic Diversity"}, "ground_state": {"method": "r²SCAN", "program": "our DFT code", "energy_above_hull_meV_per_atom": 0, "magnetic_order": "none"}, "notes_on_the_results": {"notes": ["VASP then ran HSE06 on three of the defect's structures and on the perfect cell, with the atoms held. Those are the states that were stable in r²SCAN or might become so, with any other spin that lay lowest in PBEsol but that neither of the two could hold, and the hybrid hasn't tested any other charge. The valence-band top is the perfect cell's highest level, moved by r²SCAN's step from its k-point to the true top, and the gap of 4.8 eV is HSE06's by our DFT code. These values leave out spin–orbit coupling, which narrows the ground state's gap by 0.02 eV.", "As the Fermi level rises through the gap, the defect's charge goes from +1 to 0. (+1/0) lies 4.06 eV above the valence-band top and 0.71 eV below the conduction-band bottom. No negative state was found to be stable in the gap (but no starting structure put a second electron into the first one's distortion).", "Counting from the valence-band top, the study from r²SCAN's energies, in the same gap, has (+1/0) at 3.99 eV. That study's energy at a charge of 0 isn't plain r²SCAN's, whose self-interaction tends to spread a carrier. The trapped electron's energy is taken from its orbital, as calculated in the same structure without that carrier.", "At a charge of +1, it has 12 O at 2.40 to 3.18 Å, where Ba had 12 O at 2.71 to 3.02 Å. At a charge of 0, with one unpaired electron and 81% of the atoms' spin on one Nb, it has 11 O at 2.41 to 3.18 Å, where Ba had 12 O at 2.71 to 3.02 Å (of which 1 O is now 3.22 Å away).", "With self-interaction taken out, the study in r²SCAN traps an electron 0.77 eV from the conduction-band bottom, at a charge of 0. Methods can differ by half an eV or more on such a carrier, even on one structure.", "Where La has a partly filled d or f shell, its levels are less sure, since its structures and spins come from semilocal functionals, and a hybrid too can misplace such a shell. At a charge of −1 the extra electrons spread widely from each of the search's usual starting structures that settled in PBEsol, whose conduction band lies too low. A DX centre isn't ruled out."], "on_the_method": {"known_error": "Twenty donors' levels were 0.13 eV from measured ones on average, but the eight deeper than 0.1 eV were 0.3 off and the worst 1.2."}}, "run_times": {"this_property": ["Our DFT code, r²SCAN single point (29 atoms, 32 k-points): 14 s on 4 vCPUs (AMD EPYC).", "Our DFT code, HSE06 single point with band energies (29 atoms, 16 k-points, bands at 5 k-points): 3.0 min on 16 vCPUs (AMD EPYC).", "Our DFT code, r²SCAN single point with band energies (29 atoms, 50 k-points, bands at 4 k-points): 18 s on 4 vCPUs (AMD EPYC).", "Our DFT code, r²SCAN DFPT Γ-point phonons, permittivity and Born charges with their ground state (29 atoms, 32 k-points, further k-points of its own for the field's response): 1.8 min on 16 vCPUs (AMD EPYC).", "pydefect, finite-size charge corrections, 18 runs: 2 to 5 s each on 4 vCPUs (AMD EPYC), summing to 53 s.", "Its runs, timed or not, include those on the perfect crystal, and the semilocal search for the defect's structures."]}}